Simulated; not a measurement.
{"formula": "Na2Ag2NpTe4", "space_group": "C2/m", "property": "effective masses", "method": {"name": "r²SCAN+rVV10 without spin–orbit coupling or phonons, as the bare bands' conductivity masses, averaged over each edge's carriers at 300 K", "program": "The DFT code and BoltzTraP2 26.3.1", "known_error": "We have no test on magnets or on bands as narrow as its electrons', whose masses depend strongly on the functional, and whose real carriers often hop as small polarons."}, "notes": ["A carrier's mass is the harmonic mean over directions.", "The distance to the next band is the least at one k-point, among the states within 0.1 eV of the edge.", "The masses are averaged over magnetic domains.", "The moments are held in their order, which a real crystal may have lost at 300 K. Another order, even of nearly the same energy, can halve or double a heavy mass.", "In reality an actinide's 5f bands are much changed by spin–orbit coupling and by correlation, which are left out, so the figures for any edge that is made of them are only a rough guide.", "The remaining notes are on the crystal's structure and ground state.", "A partly filled 5f shell has several states in r²SCAN, and a calculation can end in one that is up to 0.1 eV per atom above the lowest, with another gap and another ranking of the magnetic orders.", "The ground state's moments on neptunium are the spins alone, without the orbital moments that spin–orbit coupling brings. The real moments on neptunium, and their order, may be quite different, or they may vanish.", "r²SCAN+rVV10 can choose the wrong magnetic order, or give one to a crystal that really has none."], "caution": "Some of these results are doubtful; see the notes after them.", "structure": {"cell": {"a": 15.858, "b": 4.386, "c": 8.135, "beta": 115.06}, "sites": [["Na", "4i", 0.1317, 0, 0.5752], ["Ag", "4i", 0.3131, 0, 0.0063], ["Np", "2a", 0, 0, 0], ["Te", "4i", 0.2107, 0, 0.2311], ["Te", "4i", 0.5023, 0, 0.7367]], "relaxed_in": "r²SCAN+rVV10", "starting_structure": "a calculated one from the Alexandria database"}, "values": {"electron_mass_mₑ": 4.0, "electron_masses_by_direction_mₑ": {"at 8° from the normal to the bc plane": 3.3, "along b": 3.3, "at 8° from c": 6.9}, "electron_density_of_states_mass_mₑ": 5.1, "effective_density_of_conduction_states_at_300_K_per_cm3": 2.9e+20, "distance_to_the_next_conduction_band_of_its_spin_eV": 0.0, "hole_mass_mₑ": 0.69, "hole_masses_by_direction_mₑ": {"along b": 0.27, "at 4° from c": 1.9, "at 4° from the normal to the bc plane": 7.6}, "hole_density_of_states_mass_mₑ": 1.4, "effective_density_of_valence_states_at_300_K_per_cm3": 4.1e+19, "distance_to_the_next_valence_band_of_its_spin_eV": 0.39}, "ground_state": {"method": "r²SCAN+rVV10", "program": "dft", "energy_above_hull_meV_per_atom": 20, "magnetic_order": "antiferromagnetic"}, "notes_on_the_results": {"notes": ["The gap of these bands, 0.27 eV, is well under HSE06's, 0.58, so a light band's mass is probably too light.", "The magnetic cell is twice as large as the crystal's primitive cell. That folds the bands, so the next band can be the same one, brought from another wavevector.", "The remaining notes are on the crystal's structure and ground state.", "Against the structure on which the magnetic orders were first compared, the lowest one's relaxation strains the crystal by up to 1.1% and shifts atoms by up to 0.05 Å.", "The ground state's band edges weren't searched for again with spin–orbit coupling, so its gap with that may be too wide.", "In r²SCAN+rVV10, a gap as narrow as this crystal's is often half the real one, or less."]}, "run_times": {"this_property": ["r²SCAN+rVV10 single point with band energies, 5 runs (18 atoms, 96 k-points, spin-polarised): from 6.3 min to 8.1 min (both of those: bands at 320 k-points) on 32 vCPUs (AMD EPYC), summing to 38 min.", "BoltzTraP2, band interpolation and Boltzmann transport (18 atoms, 10 bands, 595 irreducible k-points): 8 s on 4 vCPUs (AMD EPYC).", "Together these used 20 vCPU-hours."]}}